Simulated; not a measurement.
{"material": "amorphous Ti₈₂La₁₈ oxide", "nominal_atomic_percent": {"La": 6.19, "O": 65.64, "Ti": 28.18}, "how_its_cells_were_made": "The learned potential PET-MAD-S 1.6 cooled 6 melts of about 99 atoms (starting temperature 2700 to 3200 K) at 60 to 71 K/ps, with its pressure corrected to DFT's, to 45% of their starting temperature, and then to 300 K in a few ps. VASP, in r²SCAN+rVV10 without spin, then relaxed each glass's atoms and volume at 0 K. Springs kept the hot anions from pairing. So fast a quench leaves more disorder than a real glass has, and the composition may really crystallise or unmix.", "cell": "Number 5 of 6. One cell's values scatter about the glass's.", "atoms_in_the_cell": {"La": 6, "O": 65, "Ti": 28}, "structure": {"method": "A learned potential's quench, last relaxed in r²SCAN+rVV10 by our DFT code.", "cubic_cell_side_angstrom": 10.478, "positions_angstrom": {"La": [[3.97, 1.35, 5.68], [4.94, 10.09, 2.18], [8.99, 10.19, 1.98], [6.35, 6.32, 2.2], [6.04, 4.53, 9.38], [2.91, 1.19, 9.65]], "O": [[9.32, 4.87, 0.27], [0.59, 3.0, 3.09], [5.85, 8.68, 6.31], [2.42, 3.99, 9.85], [0.83, 9.03, 9.62], [4.69, 7.63, 3.1], [10.36, 2.83, 0.77], [8.42, 1.73, 3.19], [2.22, 7.13, 0.02], [3.03, 7.77, 8.28], [0.62, 0.91, 8.66], [0.85, 5.64, 1.55], [8.66, 8.73, 10.31], [0.58, 3.26, 5.58], [10.45, 3.39, 8.24], [9.2, 6.01, 6.26], [9.04, 9.76, 7.66], [9.47, 1.47, 6.15], [5.32, 7.67, 8.59], [5.0, 10.12, 4.48], [5.6, 2.02, 3.2], [4.13, 4.8, 7.98], [7.66, 2.15, 8.28], [5.68, 8.3, 0.55], [2.46, 2.37, 7.57], [6.94, 0.8, 5.77], [3.91, 10.29, 7.58], [3.29, 1.82, 1.54], [6.36, 5.37, 6.98], [7.72, 7.52, 7.83], [10.33, 5.27, 3.84], [8.31, 4.55, 8.58], [2.65, 0.15, 3.59], [9.98, 6.71, 9.05], [4.54, 6.67, 5.76], [5.17, 2.07, 9.57], [7.12, 6.22, 4.53], [4.91, 4.54, 4.17], [7.13, 9.41, 3.14], [6.78, 0.87, 1.21], [2.91, 8.69, 5.45], [5.73, 4.01, 1.63], [1.29, 5.64, 7.76], [5.61, 3.0, 6.41], [0.15, 0.55, 3.77], [8.21, 4.2, 2.77], [2.86, 2.7, 3.95], [6.57, 10.06, 9.17], [2.91, 4.3, 5.91], [2.05, 6.08, 4.15], [3.4, 9.43, 0.25], [0.13, 8.35, 4.29], [0.6, 8.2, 6.98], [8.11, 8.39, 5.43], [3.06, 4.58, 2.16], [8.31, 3.52, 5.31], [8.86, 6.66, 2.27], [4.39, 5.96, 0.22], [7.53, 3.0, 0.22], [1.49, 0.48, 6.02], [8.95, 0.94, 10.17], [2.15, 8.15, 2.69], [1.17, 0.19, 1.28], [0.0, 8.15, 1.46], [7.39, 6.52, 10.45]], "Ti": [[6.9, 8.3, 9.52], [1.21, 7.5, 8.49], [4.77, 4.75, 6.06], [9.78, 5.22, 7.84], [1.84, 1.47, 2.57], [4.11, 7.7, 10.03], [2.45, 4.23, 7.92], [8.58, 5.13, 4.53], [1.68, 4.17, 4.42], [4.37, 3.44, 2.81], [7.37, 2.36, 6.51], [9.79, 10.1, 9.22], [9.21, 3.09, 9.84], [1.4, 9.75, 4.7], [10.0, 4.32, 1.91], [2.55, 5.31, 0.62], [6.78, 1.27, 9.77], [0.59, 1.84, 7.12], [1.68, 8.86, 0.98], [3.45, 7.29, 4.3], [6.68, 6.98, 6.26], [9.16, 6.84, 0.44], [9.78, 2.09, 4.44], [7.03, 2.57, 2.13], [4.1, 8.64, 7.04], [0.49, 7.06, 3.06], [6.7, 9.71, 4.9], [9.19, 8.14, 6.81]]}}, "density": {"method": "The volume that VASP's r²SCAN+rVV10 gave after the learned potential's quench.", "known_error": "It was 4% from the measured density (root mean square) in 45 oxide glasses and dense films.", "g_per_cm3": 4.64}, "thermal_conductivity": {"method": "Calculated by the harmonic theory of Allen and Feldman, in r²SCAN+rVV10 without spin, by our plane-wave PAW DFT code. That relaxed the cell's atoms again at its volume, to 0.003 eV/Å, and found its force constants by perturbation theory, at 500 eV and Γ. They were interpolated to 4×4×4 wavevectors, with the long-ranged forces of the Born charges. A mode's diffusivity sums its couplings to the others by the heat flux, and we gave that sum's delta function a Gaussian's standard deviation of 1.2 meV, which is four spacings of the lower half of the modes. The modes have Bose–Einstein statistics, and the structure is frozen at every temperature. Anharmonicity, the long free paths of sound waves, any electrons' heat and a film's interfaces are left out.", "known_error": "It usually reads low, and it failed its check on films. For about 55 bulk oxide glasses at room temperature, it gave a median 0.8 of the measured value, and 0.65 to 1.1 for eight in ten. About a quarter of those were measured as diffusivities, which we multiplied by our own heat capacities. For 19 oxide and nitride films the median was 0.8 too, but that range was 0.5 to 1.6, and it predicted the changes between one laboratory's films no better than assuming none. In–Zn and In–Ga–Zn oxides read 0.45 to 0.75, and no oxide of Hf or Zr could be checked. Other temperatures are nearly unchecked, and the cold values can be much lower still, as Si₃N₄'s was at 100 K.", "cautions": ["Some of these results are doubtful; see the notes after them."], "at_300_k_w_per_m_k": 1.14, "along_x_y_and_z_at_300_k_w_per_m_k": [1.1, 1.16, 1.16], "by_temperature_w_per_m_k": {"100 K": 0.537, "150 K": 0.769, "200 K": 0.937, "250 K": 1.06, "300 K": 1.14, "400 K": 1.25, "500 K": 1.31, "600 K": 1.34}, "notes_on_the_results": {"cautions": ["In this cell, some interpolated modes away from Γ are imaginary, and are left out.", "In this cell, halving or doubling the Gaussian changes the value at 100 K by 21%."]}}, "dielectric_response": {"method": "Perturbation theory in r²SCAN+rVV10 by our DFT code, on a shifted 2×2×2 mesh, with the ions' part from the harmonic modes at Γ. One soft mode can dominate that part in a cell.", "known_error": "These weren't themselves checked against measurements. In 356 oxide cells both constants were a median 2% above those of a method in VASP, whose static constant erred by about 25% against measured oxides. That one was 1.6 to 1.8 times too high for five of nine films with much La or Zr, and only 0.4 to 0.6 of the four highest measured constants, those of Nb₂O₅, SrTa₂O₆, LaLuO₃ and a bismuth borate.", "electronic_dielectric_constant": 5.45, "static_dielectric_constant": 33.2, "mean_born_charges_e": {"La": 4.53, "O": -2.65, "Ti": 5.18}}, "run_times": ["r²SCAN+rVV10 relaxation, perturbation theory with a field and Allen–Feldman sums in our DFT code (99 atoms): 577 s on 16 vCPUs (AMD EPYC)."]}